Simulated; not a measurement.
{"formula": "ZrFeSi0.75P0.25", "space_group": "Pnma", "property": "random alloy", "of": {"alloy": "ZrFeSi1-xPx", "x": 0.25}, "method": {"name": "r²SCAN on a special quasirandom cell of 60 atoms, at 0 K and without the entropy of mixing", "program": "The DFT code, and icet 4.0 for the arrangement", "known_error": "We have no test on such alloys, and in our tests on eight alloys of two metals, the mixing energy missed the measured or fitted one by 17 meV per atom on average, and by 48 in Cu–Au."}, "notes": ["In our tests on metals, r²SCAN made strong magnets' moments 14% too large on average, and gave moments to many that have no magnetic order, which can also shift a mixing energy.", "The distances are means over each shared site's 9 nearest atoms.", "r²SCAN puts the magnetic metals Cr, Fe and Co too low in energy beside many of their compounds, so one that has been made can seem unstable, most of all where that element is among its competing phases. In our tests, the formation energies of CoSb, Co₂P, Zr₂Co, HfCo₂, FeGe, FeSi and Cr₃Si lay about 0.1 to 0.2 eV per atom above measured ones, but those of Pt's alloys with Cr or Fe (CrPt₃, FePt, FePt₃ and Fe₃Pt) lay about as far below."], "structure": {"cell": {"a": 6.537, "b": 3.654, "c": 7.63}, "sites": [["Zr", "4c", -0.0318, 0.25, 0.1751], ["Fe", "4c", 0.3667, 0.25, 0.9386], [{"Si": 0.75, "P": 0.25}, "4c", 0.2322, 0.25, 0.624]], "relaxed_in": "r²SCAN", "starting_structure": "one between the relaxed ZrFeSi and ZrFeP, both begun in the structure of ZrFeSi, which is a calculated one from the Materials Project"}, "values": {"mixing_energy_meV_per_atom": -0.3, "interaction_parameter_eV_per_shared_site": -0.005, "formation_energy_eV_per_atom": -0.783, "net_spin_moment_μB_per_atom": 0.0, "mean_sizes_of_spin_moments_in_atomic_spheres_μB": {"Fe": 2.37}, "density_g_per_cm3": 6.41, "volume_Å3_per_atom": 15.19, "volume_above_vegards_law_percent": 0.0, "mean_nearest_neighbour_distances_Å": {"Zr–Si": 2.73, "Zr–P": 2.7, "Fe–Si": 2.45, "Fe–P": 2.43}}, "ground_state": {"method": "r²SCAN", "program": "dft", "energy_above_hull_meV_per_atom": 5}, "notes_on_the_results": {"notes": ["Among measured and predicted phases the hull is of ZrFeSi (Pnma), ZrP (P6_3/mmc) and Fe, and lies 5 meV per atom below the end members in this structure, from which the mixing energy is taken.", "The mixing energy takes the end members on the cell's own k-points, and would be −0.3 meV per atom with them on their usual meshes. In our tests on small cells of metals, the k-points left errors of up to 4 meV per atom in the mixing energy.", "The cell's spins were started in the antiferromagnetic order that was found for ZrFeP. Another cell, which was started in ZrFeSi's order, gave a mixing energy of 1.1 meV per atom, at x = 0.25. No other start was tried, so a lower state may exist, and a real alloy's spins may be disordered. The mixing energy is taken from each end member's own lowest state, which for ZrFeSi is ferromagnetic.", "The structure is the supercell's average, in ZrFeSi's symmetry, and the atoms lie up to 0.06 Å from its sites. A learned potential took the relaxation's first steps, and DFT finished it.", "The formation energy is relative to ω-Zr (lower in r²SCAN than its usual form), ferromagnetic bcc Fe, black P (measured enthalpies usually start from red P or else from white P, which lies higher) and diamond Si."]}, "run_times": {"this_property": ["r²SCAN single point, 23 runs: from 8 s (12 atoms, 54 k-points, spin-polarised) to 3.3 min (24 atoms, 135 k-points, spin-polarised, light settings) on 4 vCPUs, summing to 14 min.", "r²SCAN single point, 4 runs (24 atoms, spin-polarised, light settings): from 3 s to 4 s (both of those: 120 k-points) on one H100 GPU, summing to 14 s.", "r²SCAN single point, 13 runs (spin-polarised): from 7 s (12 atoms, 270 k-points, light settings) to 39 s (24 atoms, 120 k-points, light settings) on 16 vCPUs, summing to 4.0 min.", "r²SCAN relaxation, 5 runs (12 atoms): from 17 s (224 k-points, 6 steps) to 3.3 min (224 k-points, spin-polarised, 16 steps) on 4 vCPUs, summing to 6.3 min.", "r²SCAN relaxation, 3 runs (12 atoms, spin-polarised): from 4 s (216 k-points, 3 steps) to 6 s (224 k-points, 9 steps) on one H100 GPU, summing to 13 s.", "r²SCAN relaxation, 2 runs (spin-polarised): 28 s (12 atoms, 180 k-points, 7 steps) and 54 s (24 atoms, 120 k-points, 10 steps) on 16 vCPUs (AMD EPYC).", "r²SCAN single point (24 atoms, 126 k-points, spin-polarised, light settings): 32 s on one H100 GPU.", "r²SCAN single point (12 atoms, 240 k-points, spin-polarised, light settings): 5.5 min on 4 vCPUs (Intel Xeon 6975P-C).", "r²SCAN single point with band energies, 4 runs (12 atoms, 480 k-points, spin-polarised): from 72 s (bands at 226 k-points) to 2.2 min (bands at 331 k-points) on 4 vCPUs (Intel Xeon), summing to 6.4 min.", "r²SCAN single point with band energies (12 atoms, 480 k-points, bands at 39 k-points, spin-polarised): 14 s on 16 vCPUs (AMD EPYC).", "The learned potential PET-OMat, first guess at the structure, which DFT may not use (12 atoms): 9 s on 4 vCPUs (Intel Xeon).", "r²SCAN single point, 4 runs (12 atoms): from 7 s (270 k-points, light settings) to 17 s (60 k-points, spin-polarised) on 4 vCPUs (AMD EPYC), summing to 46 s.", "r²SCAN single point, 50 runs (spin-polarised): from 5 s (12 atoms, 240 k-points, light settings) to 6.4 min (60 atoms, 120 k-points) on 16 vCPUs, summing to 26 min.", "r²SCAN relaxation, 15 runs: from 7 s (12 atoms, 84 k-points, spin-polarised, 5 steps) to 7.2 min (60 atoms, 48 k-points, spin-polarised, 7 steps) on 16 vCPUs, summing to 17 min.", "r²SCAN single point with band energies (12 atoms, 500 k-points, bands at 334 k-points, spin-polarised): 30 s on 16 vCPUs (AMD EPYC).", "The learned potential PET-OMat, relaxations of the shaken end members, with the choice of their supercell (60 atoms): 25 s on 4 vCPUs (Intel Xeon).", "icet and the learned potential PET-OMat, search for a special quasirandom structure, and its relaxation to start DFT from (60 atoms): 21 s on 4 vCPUs (Intel Xeon).", "Together these used 16 vCPU-hours and 59 s of an H100.", "Its runs, timed or not, include those on its pure end members."]}}